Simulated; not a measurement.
{"formula": "Ca2ZnSb2", "space_group": "Ibam", "property": "Mössbauer parameters", "of": {"nucleus": "121Sb"}, "method": {"name": "r²SCAN+rVV10", "program": "dft", "known_error": "In our tests its isomer shifts missed 16 measured ones by 0.5 mm/s on average, and its quadrupole couplings missed 83 measured ones of various elements, three of them Sb's, by 10% in the median."}, "notes": ["The parameters are for atoms at rest. Velocities are for the γ ray of 37.13 keV. The coupling is eQVzz, for the ground level's tabulated quadrupole moment Q of −543 mb (Stone, IAEA, INDC(NDS)-0833, 2021).", "The isomer shift is against InSb, from the density at the nucleus by a straight line that is fitted to the measured shifts of 16 sites. In our tests that line put InSb itself at +0.47 mm/s, and not at zero. How well it ranks similar crystals hasn't been tested.", "Spin–orbit coupling is left out, which can move the gradients at and beside Sb. In our tests it moved some heavy elements' by next to nothing, and Bi's in Bi₂Se₃ by over half."], "caution": "The crystal's structure or ground state is in some doubt; see the notes after the results.", "values": {"sites": {"Sb": {"isomer_shift_mm_per_s": 1.3, "quadrupole_coupling_mm_per_s": 6.32, "Vzz_1e21_V_per_m2": -14.4, "asymmetry": 0.38, "Vzz_axis": "at 90° to its shortest bond (to Zn)"}}}, "structure": {"cell": {"a": 6.627, "b": 12.993, "c": 6.485}, "sites": [["Ca", "8j", 0.2046, 0.3644, 0], ["Zn", "4a", 0, 0, 0.25], ["Sb", "8j", 0.2257, 0.1208, 0]], "relaxed_in": "r²SCAN+rVV10", "starting_structure": "a guess, made by putting other elements into another crystal's structure, and relaxing or resizing it with learned potentials"}, "ground_state": {"method": "r²SCAN+rVV10", "program": "dft", "energy_above_hull_meV_per_atom": 13, "magnetic_order": "none"}, "notes_on_the_results": {"notes": ["By Löwdin's projections, Sb's valence shell holds 1.64 s and 4.36 p electrons, of which the p orbital along the axis of Vzz holds 1.53 electrons, and the two across it 1.42 each on average. These counts move charge from anions to cations, so they compare only between sites with like neighbours, and to about 0.03 electron. In our tests an imbalance of under 0.2 electron followed the gradient poorly. In a few test crystals an s electron was worth about −19 mm/s of shift, and a p electron +1.", "The remaining notes are on the crystal's structure and ground state.", "The crystal lies 13 meV per atom above another structure of this formula, one built by analogy with a form of Ca₂CdSb₂, in space group Pnma.", "The ground state's bands, in r²SCAN+rVV10, touch or overlap only slightly, and that functional can close a real gap."]}, "run_times": {"this_property": ["r²SCAN+rVV10 single point with electric field gradients, 2 runs (10 atoms): 19 s (720 k-points) and 26 s (1,600 k-points) on 16 vCPUs (AMD EPYC).", "r²SCAN+rVV10 single point (10 atoms, 320 k-points): 15 s on 16 vCPUs (AMD EPYC).", "Together these used 16 vCPU-minutes."]}}